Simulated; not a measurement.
{"formula": "Y4IrIn", "space_group": "F-43m", "property": "phonon spectrum", "method": {"name": "harmonic phonons by finite displacements in r²SCAN", "program": "The DFT code for the forces and phonopy 4.13 for the interpolation, with our own scripts for the force constants and sums", "known_error": "In our tests on crystals that r²SCAN makes magnetic metals, the highest optical frequency at Γ, without any longitudinal shift, was typically 4% from the measured one and at worst 19% (12 crystals), but it gave a stable ferromagnet (hcp Co) a large imaginary mode in two programs."}, "notes": ["The force constants are from frozen waves at 3 distinct wavevectors, on a superlattice that is at least 19 Å across.", "The electrons are smeared by 0.15 eV, which weakens any anomaly that comes from the Fermi surface.", "The sums over the modes are given whether or not the crystal survives to each temperature, and leave out anharmonicity, thermal expansion, the electrons' part and the spins' part.", "The k-points can move a metal's low modes far: in our tests a denser mesh raised one by half in one metal, and made a large imaginary one real in another.", "The spectrum is that of this magnetic state, and weak moments that the real metal lacks could hide an instability.", "An instability that the Fermi surface causes between the calculated wavevectors could be missed, as could a weak one to a uniform strain.", "The Debye temperature is that of a Debye spectrum with the same mean frequency, and can lie far from the usual one, which rests on the sound waves.", "The dispersion's lines are in the reciprocal axes of the conventional cell, and run from Γ up to the wave that doubles the primitive cell. A point with * is interpolated, which is least sure for the lowest branches, and can make a real mode imaginary.", "The values leave out spin–orbit coupling."], "caution": "The crystal's structure or ground state is in some doubt; see the notes after the results.", "structure": {"cell": {"a": 13.688}, "sites": [["Y", "16e", 0.0987, 0.0987, 0.0987], ["Y", "24f", 0.3093, 0, 0], ["Y", "24g", 0.5581, 0.25, 0.25], ["Ir", "16e", 0.8907, 0.8907, 0.8907], ["In", "16e", 0.333, 0.333, 0.333]], "relaxed_in": "r²SCAN", "starting_structure": "a calculated one from the Materials Project"}, "values": {"has_imaginary_modes": false, "highest_frequency_cm-1": 194, "optical_frequencies_at_gamma_cm-1": [39, 39, 50, 50, 50, 64, 64, 64, 76, 76, 76, 82, 82, 83, 83, 83, 88, 88, 88, 97, 97, 97, 104, 104, 104, 104, 104, 104, 105, 105, 105, 109, 109, 109, 112, 112, 124, 124, 124, 128, 134, 134, 134, 134, 135, 135, 135, 143, 143, 143, 143, 143, 143, 146, 152, 152, 152, 157, 157, 157, 167, 167, 167, 169, 169, 169, 188, 188, 188], "frequencies_at_zone_boundary_cm-1": {"L": [37, 37, 46, 46, 48, 50, 50, 63, 65, 65, 69, 69, 76, 80, 82, 82, 83, 85, 85, 87, 87, 88, 89, 93, 93, 93, 99, 99, 101, 101, 102, 106, 106, 108, 108, 113, 113, 115, 118, 118, 118, 121, 121, 122, 122, 134, 134, 136, 136, 139, 143, 143, 144, 147, 147, 147, 150, 150, 150, 157, 160, 161, 161, 165, 165, 165, 168, 168, 172, 190, 190, 193], "X": [38, 38, 41, 45, 45, 61, 62, 62, 62, 69, 75, 75, 75, 76, 76, 77, 82, 86, 87, 87, 89, 89, 90, 93, 96, 96, 97, 97, 101, 102, 102, 103, 106, 107, 109, 109, 114, 115, 115, 115, 118, 118, 118, 120, 123, 135, 135, 137, 137, 139, 143, 143, 143, 145, 147, 147, 147, 154, 155, 155, 156, 157, 161, 162, 165, 165, 173, 173, 176, 186, 194, 194]}, "dispersion_cm-1": {"(ζ, 0, 0)": {"ζ = 0": [0, 0, 0, 39, 39, 50, 50, 50, 64, 64, 64, 76, 76, 76, 82, 82, 83, 83, 83, 88, 88, 88, 97, 97, 97, 104, 104, 104, 104, 104, 104, 105, 105, 105, 109, 109, 109, 112, 112, 124, 124, 124, 128, 134, 134, 134, 134, 135, 135, 135, 143, 143, 143, 143, 143, 143, 146, 152, 152, 152, 157, 157, 157, 167, 167, 167, 169, 169, 169, 188, 188, 188], "ζ = 1/2*": [24, 24, 40, 46, 48, 48, 52, 57, 65, 65, 70, 74, 74, 76, 78, 80, 80, 81, 87, 88, 88, 92, 93, 93, 97, 98, 100, 100, 101, 101, 105, 107, 107, 107, 109, 112, 113, 114, 114, 121, 122, 122, 123, 127, 129, 129, 133, 137, 138, 138, 141, 143, 144, 144, 146, 146, 147, 152, 155, 155, 157, 157, 160, 165, 165, 165, 170, 170, 173, 187, 191, 191], "ζ = 1": [38, 38, 41, 45, 45, 61, 62, 62, 62, 69, 75, 75, 75, 76, 76, 77, 82, 86, 87, 87, 89, 89, 90, 93, 96, 96, 97, 97, 101, 102, 102, 103, 106, 107, 109, 109, 114, 115, 115, 115, 118, 118, 118, 120, 123, 135, 135, 137, 137, 139, 143, 143, 143, 145, 147, 147, 147, 154, 155, 155, 156, 157, 161, 162, 165, 165, 173, 173, 176, 186, 194, 194]}, "(ζ, ζ, 0)": {"ζ = 0": [0, 0, 0, 39, 39, 50, 50, 50, 64, 64, 64, 76, 76, 76, 82, 82, 83, 83, 83, 88, 88, 88, 97, 97, 97, 104, 104, 104, 104, 104, 104, 105, 105, 105, 109, 109, 109, 112, 112, 124, 124, 124, 128, 134, 134, 134, 134, 135, 135, 135, 143, 143, 143, 143, 143, 143, 146, 152, 152, 152, 157, 157, 157, 167, 167, 167, 169, 169, 169, 188, 188, 188], "ζ = 1/2*": [34, 36, 46, 47, 47, 52, 54, 59, 64, 65, 67, 68, 75, 75, 79, 82, 83, 86, 87, 88, 89, 90, 92, 94, 96, 97, 97, 100, 100, 101, 104, 105, 106, 108, 109, 109, 111, 115, 116, 116, 120, 121, 122, 122, 129, 130, 133, 136, 138, 139, 142, 143, 143, 144, 146, 149, 151, 151, 154, 156, 157, 158, 161, 164, 166, 167, 168, 170, 173, 190, 190, 193], "ζ = 1": [38, 38, 41, 45, 45, 61, 62, 62, 62, 69, 75, 75, 75, 76, 76, 77, 82, 86, 87, 87, 89, 89, 90, 93, 96, 96, 97, 97, 101, 102, 102, 103, 106, 107, 109, 109, 114, 115, 115, 115, 118, 118, 118, 120, 123, 135, 135, 137, 137, 139, 143, 143, 143, 145, 147, 147, 147, 154, 155, 155, 156, 157, 161, 162, 165, 165, 173, 173, 176, 186, 194, 194]}, "(ζ, ζ, ζ)": {"ζ = 0": [0, 0, 0, 39, 39, 50, 50, 50, 64, 64, 64, 76, 76, 76, 82, 82, 83, 83, 83, 88, 88, 88, 97, 97, 97, 104, 104, 104, 104, 104, 104, 105, 105, 105, 109, 109, 109, 112, 112, 124, 124, 124, 128, 134, 134, 134, 134, 135, 135, 135, 143, 143, 143, 143, 143, 143, 146, 152, 152, 152, 157, 157, 157, 167, 167, 167, 169, 169, 169, 188, 188, 188], "ζ = 1/4*": [22, 22, 40, 44, 44, 49, 52, 52, 64, 64, 70, 73, 73, 76, 80, 80, 84, 84, 85, 88, 89, 89, 92, 95, 95, 100, 100, 102, 102, 102, 105, 106, 106, 108, 109, 110, 110, 116, 116, 120, 124, 124, 124, 126, 128, 131, 131, 135, 135, 138, 143, 143, 143, 146, 146, 147, 148, 151, 151, 155, 157, 159, 159, 165, 165, 166, 169, 169, 171, 189, 189, 191], "ζ = 1/2": [37, 37, 46, 46, 48, 50, 50, 63, 65, 65, 69, 69, 76, 80, 82, 82, 83, 85, 85, 87, 87, 88, 89, 93, 93, 93, 99, 99, 101, 101, 102, 106, 106, 108, 108, 113, 113, 115, 118, 118, 118, 121, 121, 122, 122, 134, 134, 136, 136, 139, 143, 143, 144, 147, 147, 147, 150, 150, 150, 157, 160, 161, 161, 165, 165, 165, 168, 168, 172, 190, 190, 193]}}, "density_of_states": {"bin_width_cm-1": 10, "percent_of_modes": [0, 0, 1, 2, 5, 4, 5, 5, 10, 9, 10, 8, 6, 6, 10, 8, 7, 2, 2, 3]}, "mean_frequency_cm-1": 113, "mean_frequency_by_element_cm-1": {"Y": 124, "Ir": 88, "In": 97}, "debye_temperature_of_the_mean_frequency_K": 218, "widest_gap_cm-1": 10, "branch_groups": [{"branches": 69, "range_cm-1": [0, 176], "kinetic_energy_percent": {"Y": 65, "In": 17, "Ir": 17}}, {"branches": 3, "range_cm-1": [186, 194], "kinetic_energy_percent": {"Y": 97}}], "zero_point_energy_meV_per_atom": 21.1, "vibrational_free_energy_meV_per_atom": {"50 K": 20, "100 K": 14, "200 K": -13, "298 K": -51, "600 K": -213, "1000 K": -488}, "vibrational_entropy_J_per_K_mol_atoms": {"50 K": 6.3, "100 K": 17.4, "200 K": 32.6, "298 K": 42.2, "600 K": 59.4, "1000 K": 72.1}, "isochoric_heat_capacity_J_per_K_mol_atoms": {"50 K": 11.6, "100 K": 19.8, "200 K": 23.5, "298 K": 24.3, "600 K": 24.8, "1000 K": 24.9}, "isochoric_specific_heat_at_298_K_J_per_g_K": 0.22, "mean_on_site_force_constant_N_per_m": {"Y": 89, "Ir": 103, "In": 67}, "rms_displacement_along_one_axis_at_298_K_Å": {"Y": 0.098, "Ir": 0.095, "In": 0.097}, "rms_displacement_along_one_axis_at_0_K_Å": {"Y": 0.042, "Ir": 0.035, "In": 0.041}}, "ground_state": {"method": "r²SCAN", "program": "dft", "energy_above_hull_meV_per_atom": 7, "magnetic_order": "ferromagnetic", "kind_of_order_is_decided_in_this_method": false}, "notes_on_the_results": {"notes": ["The zone's boundary is listed only where a wave doubles the cell. The softest mode there has 55% of its kinetic energy on Y, 26% on Ir and 19% on In, and moves the atoms mostly across the wavevector. Y moves furthest.", "The forces are those of its calculated ferromagnetic order at 0 K.", "The remaining notes are on the crystal's structure and ground state.", "DFT often gives a metal weak moments that the real one lacks, so this one's may not be real.", "The moments vanish in a run with spin–orbit coupling, so the magnetic order that is given may exist only without it."]}, "run_times": {"this_property": ["r²SCAN single point, 11 runs (24 atoms, 6×6×6 k-mesh, spin-polarised): 2.0 to 13 min each on 16 vCPUs, summing to 1.7 h.", "r²SCAN single point, 28 runs (48 atoms, 108 k-points, spin-polarised): 8.8 to 34 min each on 32 vCPUs, summing to 5.8 h.", "phonopy, phonon spectrum and thermal properties from given force constants (24 atoms): 2 s on 4 vCPUs (AMD EPYC).", "phonopy, phonon density of states from given force constants (24 atoms): 2 s on 4 vCPUs (AMD EPYC).", "phonopy, phonon dispersion from given force constants (24 atoms): 1 s on 4 vCPUs (AMD EPYC).", "Together these used 211 vCPU-hours."]}}